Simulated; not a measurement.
{"formula": "C4H4CuN3O3", "space_group": "Pnma", "property": "large polarons", "method": {"name": "r²SCAN+rVV10, by Fröhlich's model and Feynman's solution of it, from the band masses, the Born charges and the vibrations at Γ, with the response to a field in r²SCAN", "program": "dft", "known_error": "In our tests on six simple semiconductors and halides, the electrons' coupling lay within 20% of the value that follows from measurements in five (listed by Devreese, arXiv:cond-mat/0004497) and was half of it in CuCl (whose measured phonon we took from memory), and holes, edges of d or f bands and compounds of Pb, Bi or Po weren't tested."}, "notes": ["Masses are in electron masses, at the polar phonons' energy from each band edge, and α is the Fröhlich coupling. The model leaves out short-range forces, which can trap a carrier whatever its α.", "Here k is in the reciprocal vectors of the cell that is given.", "The remaining notes are on the crystal's structure and ground state.", "r²SCAN+rVV10 puts Cu's and Ag's filled d levels too high, so such a compound's gap is typically 0.6 to 1.1 eV too narrow, and can close."], "caution": "Some of these results are doubtful; see the notes after them.", "values": {"electron_frohlich_coupling": 2.67, "electron_polaron_binding_meV": 70, "electron_polaron_mass_m_e": 3.1, "hole_frohlich_coupling": 5.37, "hole_polaron_binding_meV": 150, "hole_polaron_mass_m_e": null, "mean_longitudinal_polar_phonon_meV": 25}, "structure": {"cell": {"a": 8.135, "b": 6.48, "c": 11.394}, "sites": [["Cu", "4c", 0.0748, 0.25, 0.1603], ["C", "8d", 0.0815, 0.1436, 0.8406], ["C", "8d", 0.1801, 0.6437, 0.0856], ["O", "4c", 0.118, 0.25, 0.3537], ["O", "4c", 0.3569, 0.25, 0.1812], ["O", "4c", 0.4447, 0.25, 0.0002], ["N", "4c", 0.4728, 0.25, 0.1068], ["N", "8d", 0.0523, 0.5341, 0.1276], ["H", "8d", 0.1889, 0.0567, 0.814], ["H", "8d", 0.215, 0.0597, 0.5524]], "relaxed_in": "r²SCAN+rVV10", "starting_structure": "a measured one from the Crystallography Open Database"}, "ground_state": {"method": "r²SCAN+rVV10", "program": "dft", "energy_above_hull_meV_per_atom": 481, "magnetic_order": "none"}, "notes_on_the_results": {"notes": ["ε∞ is 4.17 and ε₀ is 5.95, and 1/ε∞ − 1/ε₀, as a mean over directions, is 0.0811. The longitudinal polar modes that screen most lie between 11 and 165 meV. One mean stands for them only roughly.", "Electrons, at Γ: the conductivity mass is 1.7, and α uses ⟨√m⟩² = 1.7. Summed over the polar modes, α is 2.67, and with a mean phonon of 25 meV the length √(ħ/2mω) is 9.4 Å. The polaron is bound by 69.7 meV, and its mass is 3.1.", "Holes, at a point near k = (0, 0.15, 0): the conductivity mass is 6.1, and α uses ⟨√m⟩² = 7.6. Summed over the polar modes, α is 5.37, and with a mean phonon of 26 meV the length √(ħ/2mω) is 4.4 Å. The polaron is bound by 150 meV, and its mass is 47. With the band's anisotropy, the coupling adds to the polaron's mass, to first order, as α = 7.63 would in a round band. By direction and band, the masses run from about 2.9 to 17 or more, so one mass stands for them only roughly. The polaron's mass counts as no value, since at so strong a coupling it rises steeply with any error in α, and the carrier may trap itself.", "Each band within 0.12 eV of an edge is calculated out to 0.4 Å⁻¹ from it, and interpolated smoothly between the calculated directions. The conductivity mass is from the carriers' mean squared speed in those bands, by Boltzmann's weights. Their kT is set to two fifths of the phonons' energy, so that a parabolic band's current would be carried at that energy.", "For the coupling and the range of masses, a band is taken as a parabola in each direction, which understates α and the polaron's mass where it flattens further out. Where it doesn't reach the phonons' energy, the parabola is fitted where it comes nearest to that, and is rough. In the coupling, a split-off band counts by its Boltzmann factor at 300 K, or is left out if it's over 0.04 eV away and flat in some direction. A polaron's mass is the conductivity mass times the factor that Feynman's whole solution gives for the ellipsoid that best fits its band.", "The lowest vibration at Γ, at 32 cm⁻¹, is too near zero to tell whether the crystal would distort.", "With so narrow a calculated gap, ε∞ and a light band's mass can be far off, and the polarons' values with them.", "The remaining notes are on the crystal's structure and ground state.", "Its volume ends 5% smaller than in the measured structure from which it began. The calculation leaves out thermal and zero-point expansion."]}, "run_times": {"this_property": ["r²SCAN+rVV10 finite-difference Γ-point phonons with their ground state (60 atoms, 54 k-points): 24 min on 16 vCPUs (Intel Xeon).", "r²SCAN DFPT permittivity and Born charges with their ground state (60 atoms, 54 k-points, further k-points of its own for the field's response): 2.0 min on 16 vCPUs (Intel Xeon).", "r²SCAN+rVV10 single point with band energies, 2 runs (60 atoms, 18 k-points): 43 s (bands at 56 k-points) and 75 s (bands at 98 k-points) on 16 vCPUs (Intel Xeon).", "Together these used 7.4 vCPU-hours."]}}